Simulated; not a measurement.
{"title": "A matched pair for the selective deposition of Mo: MoCl₅, with BuSH as the inhibitor, on O-covered Ru and on SiO₂", "precursor": "MoCl₅ [molybdenum pentachloride]", "inhibitor": "BuSH [butanethiol]", "series": ["Selective deposition: MoCl₅ [molybdenum pentachloride], after BuSH [butanethiol], on two surfaces. The first is each member in turn, and the second is amorphous SiO₂ with 4.1 OH per nm²"], "method": "Plane-wave PAW DFT, on periodic slabs. Learned potentials quenched any glass and proposed the poses and paths, and r²SCAN+rVV10 refined the lowest, so it gives the structures, bond lengths and charges. The other functionals' energies are single points on those structures, with hybrids only where the slab has a gap. A lower pose or path may exist, and only a few sorts of first reaction were searched. On a layer those were up to three sorts at what is left of the surface, and one attack on the inhibitor.", "known_errors": "Such calculations failed our test of whether they predict a measured selectivity. A kinetic rule, which we fixed beforehand, turned their energies into a call of growth on one surface, on the other, or with no selectivity. It was right for 22 of 50 published cases (44%), where always saying “no selectivity” is right for 25. Of the 25 selective cases it got 6 and had 3 backwards, and it called 9 of the other 25 selective. Where all the functionals agreed it was right for 19 of 38. On 24 further cases it got 11, as does that same guess. This tests the slabs, the energies and that rule together, and says nothing of any one energy's accuracy. The simpler comparisons of rates that are given here weren't tested themselves, and neither they nor the methods' agreement should be read as a forecast of whether or where a film grows. Each surface is one small, ideal patch, which is taken to stay as it is. A rate is that of the most reactive site that was found, however scarce, so a face with few such sites can seem as reactive as one with many. Steps, grain boundaries, dirt, later reactions, the precursor's decomposition in the gas and the growth of nuclei are left out, so a ratio of first steps' rates isn't a film's selectivity. This method's transition states missed our check against measurements: r²SCAN+rVV10 put 18 of 19, mostly of small molecules on silicon and metals, lower against the gas than experiments do, and was off by 0.38 eV on average (76% of their mean size, or 3.7 decades in a rate at 250 °C), and rev-vdW-DF2 by 0.30 eV (59%). A second check judged r²SCAN+rVV10's mean errors by pass marks that we fixed beforehand. Its measurements are mostly of small molecules, and its desorptions mostly of weakly bound ones, near 200 K. The 55 free-energy barriers to desorption from metals were 22% off, mostly too high, which passes, but is no better than guessing one value for all (rev-vdW-DF2 was 30% off, mostly too low, and misses). Without Au and Ag r²SCAN+rVV10's error is 32%, which would miss. The 31 on bare oxides and graphite were 18% off, which passes (rev-vdW-DF2 was 29% off, and misses). The 20 prefactors of desorption were 1.5 decades off, mostly too high, which only just passes, but is no better than guessing one value for all. The 16 free-energy barriers to a first reaction on metals were 26% off, mostly too low, which misses (rev-vdW-DF2 was 26% off, mostly too low, and misses). The 14 free-energy barriers to a layer's decomposition on metals were 51% off, mostly too high, which misses, and is no better than guessing one value for all (rev-vdW-DF2 was 50% off, and misses). The worst was four times too high, in a perfect layer that left its fragments no free site, and 3 more layers gave no value. The 10 chances that a precursor reacts at a collision were 4.2 decades off, too high in 8, which misses, and is no better than guessing one value for all (rev-vdW-DF2 was 4.0 decades off, too high in 8, and misses). About half of those references are our estimates from the dose that saturates a face, whereas the calculation is for its best site. The 12 chances that H₂ or CH₄ reacts at a collision with a metal were 1.6 decades off, too high in 12, which passes (rev-vdW-DF2 was 1.0 decades off, too high in 10, and passes). The 43 full layers' densities were 27% off, which misses. On metals the outcome was right for 42 of 43 molecules that react on heating, and 18 of 27 that leave whole, which misses. Another 5 of its slowest cases hadn't ended. No rate was checked for a precursor of Mo, Ru or Hf, on a native oxide, or for any precursor on a layer. The SiO₂ slab isn't in its lowest form. The values here count from the slab as it was prepared, unless they say otherwise.", "definitions": "Energies are electronic ones, in eV, with no zero-point term. A binding energy, a top and a reaction energy count from the surface and the molecule apart, and are negative where they lie lower. A reaction's top is its highest saddle, or what stands in for one, and its products may lie higher still. Its barrier is that top above the whole molecule's bound state, as it's given. No barrier was searched between that state and the gas or a path's start, so the desorption barrier is taken as the binding's size. A reaction's values are those of the site where its path was followed, and its product may lie lower at another. A table of the fastest reaction's rates takes each method's own fastest at each temperature. But on a layer each reaction's way in from the gas was followed too, and gives the top where it's the harder step. A layer's loss counts from the intact layer, with any co-reactant apart. It's that of one of the better-held molecules, so a weaker one may go sooner, and the last ones later. A method that has no value for it is given r²SCAN+rVV10's in the fates. Those and the uptakes are a freshly dosed layer's, before any co-reactant. A star marks what is bound to the surface, and ·H a molecule or ligand that has taken up a hydrogen.", "rates": {"about": "Rates are by transition-state theory, from each named method's energies on r²SCAN+rVV10's structures, with a value for each temperature. The spread is the range of the methods' logarithms. rev-vdW-DF2 and optB88-vdW are close kin, so their agreement shows little. Gases are ideal, with their translation, rigid rotation, symmetry number and spin. Calculated vibrations are r²SCAN+rVV10's harmonic ones, of the whole molecule and of the surface's light atoms that it engages. A small imaginary one counts as real, and any under 50 cm⁻¹ is raised to that. Vibrations from the clean face are r²SCAN+rVV10's harmonic ones for the same sort of state without the inhibitor, so they leave out any entropy that crowding takes. Estimated vibrations come from a rule of ours, which turns a gas's rigid motions into soft vibrations and is fitted to calculated ones, so their prefactors are only typical ones. On 919 calculated states, most of them outside that fit, it misses the free energy's thermal part by 12% on average (about 13-fold in a rate at 280 °C), and by far more with bulky ligands, so it's shifted to match a like calculated state where there is one. Every site is taken to cover 0.2 nm², to match the calculated one, to ignore its neighbours and to trap each molecule that strikes it while it's empty. Desorption follows from that by detailed balance. “At once” marks a constant over kT/h, about 10¹³ s⁻¹, where this theory fails and no spread is given. A reaction's rate is how fast an unreacted site is converted for good, if that were its only reaction. A product can fall back until its by-product leaves, or until a further step uses it up, which is assumed to take a second. Only the time that a site spends unreacted is counted, so a rate can exceed that step's. A layer's group that leaves as a molecule counts as lost only once it's in the gas. An H atom that splits off an arriving molecule on a metal is assumed not to return. The rate includes the wait for a molecule, so it can't exceed the collisions, and methods that all reach that limit may still differ on the barrier. Tunnelling, other conformers and a weakly bound molecule's free gliding are left out, so the spread isn't the whole error. These are single steps on an ideal face, and not rates of growth.", "celsius": [250, 400, 550], "pressures_Pa": {"precursor": 10, "inhibitor": 100}}, "surfaces": {"O-covered Ru": {"is": "Ru(0001), with a quarter layer of O in hcp hollows (2×2)", "work_function_eV": {"r²SCAN+rVV10": 5.29}}, "SiO₂": {"is": "amorphous SiO₂ with 4.1 OH per nm²", "note": "This is one patch of 1.5 nm² of one glass, whose sites differ from each other and from other patches'. It has strained small rings, and hollows about 5 Å deep.", "slab's_band_edges_from_the_vacuum_eV": {"r²SCAN+rVV10": {"highest_filled": -8.15, "lowest_empty": -1.93}, "HSE06-D3(BJ)": {"highest_filled": -9.09, "lowest_empty": -1.75}}}}, "precursor_on_the_clean_surfaces": {"O-covered Ru": {"cell": "1.01 nm², 68 atoms before the gas, 3×3 k-points and 540 eV", "whole_molecule": {"held_by": "1 bond between its Mo and the face's O, 1 bond between its Mo and the face's Ru and 4 bonds between its Cl and the face's Ru", "shortest_distances_Å": {"its Mo to the face's O": 2.06, "its Mo to the face's Ru": 2.78, "its Cl to the face's Ru": 2.43}, "its_most_stretched_bond": "Mo–Cl, by 14%", "bader_charge_of_the_bound_molecule_e": -0.64, "binding_energy_eV": {"r²SCAN+rVV10": -4.25, "rev-vdW-DF2": -3.58, "optB88-vdW": -3.58, "spread": "0.67 eV (16%)"}, "vibrations": "calculated", "desorption": {"log10_prefactor_per_second_at_400_C": 18.2, "log10_rate_constant_per_second": {"r²SCAN+rVV10": [-21.4, -12.6, -7.0], "rev-vdW-DF2": [-14.9, -7.5, -2.9], "optB88-vdW": [-14.9, -7.5, -2.8], "spread": [6.5, 5.1, 4.2]}}}, "fastest_reaction_by_r²SCAN+rVV10_at_400_C": {"equation": "MoCl₅ → MoCl₄* + Cl*", "doubts": ["Some of these results are doubtful; see the notes after them."], "sort": "scission of its Mo–Cl bond", "lengths_at_its_top_Å": {"Mo–Cl, parting": 2.97}, "bader_charge_of_the_gas's_atoms_at_its_end_e": -0.72, "reaction_energy_eV": {"r²SCAN+rVV10": -4.85, "rev-vdW-DF2": -4.0, "optB88-vdW": -3.94, "spread": "0.91 eV (19%)"}, "vibrations": "calculated", "log10_prefactor_per_second_at_400_C": 12.7, "notes_on_the_results": {"doubts": ["Its reaction energy is that of a lower form of the product, to which no way was calculated."]}}}, "SiO₂": {"cell": "1.45 nm², 101 atoms before the gas, 1×1 k-points and 540 eV", "whole_molecule": {"held_by": "1 bond between its Mo and the face's O and 1 hydrogen bond between its Cl and the face's H", "shortest_distances_Å": {"its Mo to the face's O": 2.28, "its Cl to the face's H": 2.11}, "bader_charge_of_the_bound_molecule_e": -0.04, "binding_energy_eV": {"r²SCAN+rVV10": -1.08, "rev-vdW-DF2": -0.9, "optB88-vdW": -1.18, "HSE06-D3(BJ)": -1.15, "spread": "0.28 eV (26%)"}, "vibrations": "calculated", "desorption": {"log10_prefactor_per_second_at_400_C": 17.6, "log10_rate_constant_per_second": {"r²SCAN+rVV10": [8.3, 10.4, 11.7], "rev-vdW-DF2": [10.0, 11.7, 12.8], "optB88-vdW": [7.4, 9.7, 11.1], "HSE06-D3(BJ)": [7.6, 9.9, 11.3], "spread": [2.6, 2.0, 1.7]}}}, "fastest_reaction_by_r²SCAN+rVV10_at_400_C": {"equation": "O–H* + MoCl₅ → O–MoCl₄* + HCl", "doubts": ["Some of these results are doubtful; see the notes after them."], "sort": "exchange of its Cl with the face's O–H", "lengths_at_its_top_Å": {"O–H, parting": 1.83, "H–Cl, forming": 1.31, "Mo–O, forming": 1.96}, "reaction_energy_with_the_by_product_in_the_gas_eV": {"r²SCAN+rVV10": -0.2, "rev-vdW-DF2": -0.15, "optB88-vdW": -0.4, "HSE06-D3(BJ)": -0.35, "spread": "0.25 eV (125%)"}, "the_same_with_the_product_settled_to_a_lower_form_which_the_rates_do_not_use_eV": {"r²SCAN+rVV10": -0.67, "rev-vdW-DF2": -0.5, "optB88-vdW": -0.65, "HSE06-D3(BJ)": -0.72, "spread": "0.22 eV (33%)"}, "desorption_barrier_of_the_by_product_eV": {"r²SCAN+rVV10": 0.34, "rev-vdW-DF2": 0.31, "optB88-vdW": 0.4, "HSE06-D3(BJ)": 0.37, "spread": "0.09 eV (26%)"}, "vibrations": "calculated", "log10_prefactor_per_second_at_400_C": 13.3, "notes_on_the_results": {"doubts": ["Another proposed path, which might be lower, came to nothing in DFT."]}}, "other_reactions": [{"equation": "MoCl₅ → MoCl₄* + Cl*", "no_result": "DFT followed it, but its top, its product or its rate was unsound, so its values are left out. As calculated it wasn't clearly faster than those that are given, though it might be."}]}}, "inhibitor_on_the_clean_surfaces": {"O-covered Ru": {"cell": "1.01 nm², 68 atoms before the gas, 3×3 k-points and 540 eV", "whole_molecule": {"held_by": "1 bond between its S and the face's Ru and 1 hydrogen bond between its H and the face's O", "shortest_distances_Å": {"its S to the face's Ru": 2.4, "its H to the face's O": 2.27}, "bader_charge_of_the_bound_molecule_e": 0.14, "binding_energy_eV": {"r²SCAN+rVV10": -1.9, "rev-vdW-DF2": -1.67, "optB88-vdW": -1.74, "spread": "0.23 eV (12%)"}, "vibrations": "calculated", "desorption": {"log10_prefactor_per_second_at_400_C": 17.8, "log10_rate_constant_per_second": {"r²SCAN+rVV10": [0.7, 4.5, 6.9], "rev-vdW-DF2": [2.9, 6.2, 8.3], "optB88-vdW": [2.3, 5.7, 7.9], "spread": [2.2, 1.7, 1.4]}}}, "fastest_reaction_by_r²SCAN+rVV10_at_400_C": {"equation": "BuSH → SBu* + H*, by S–H scission, on the face's metal atoms", "doubts": ["Some of these results are doubtful; see the notes after them."], "sort": "scission of its S–H bond on the face's metal atoms", "lengths_at_its_top_Å": {"S–H, parting": 1.69}, "bader_charge_of_the_gas's_atoms_at_its_end_e": -0.36, "vibrations": "calculated and estimated", "log10_prefactor_per_second_at_400_C": 13.2, "notes_on_the_results": {"doubts": ["Its reaction energy is that of a lower form of the product, to which no way was calculated."]}}, "other_reactions": [{"equation": "BuSH → SBu* + H*, by S–H scission, with the H going to the face's O", "doubts": ["Some of these results are doubtful; see the notes after them."], "notes_on_the_results": {"doubts": ["Its reaction energy is that of a lower form of the product, to which no way was calculated."]}}]}, "SiO₂": {"cell": "1.45 nm², 101 atoms before the gas, 1×1 k-points and 540 eV", "whole_molecule": {"held_by": "2 hydrogen bonds between its S and the face's H", "shortest_distances_Å": {"its S to the face's H": 2.17}, "bader_charge_of_the_bound_molecule_e": 0.09, "binding_energy_eV": {"r²SCAN+rVV10": -0.94, "rev-vdW-DF2": -0.9, "optB88-vdW": -1.14, "HSE06-D3(BJ)": -1.03, "ωB97M-V": -0.94, "spread": "0.24 eV (26%)"}, "vibrations": "calculated", "desorption": {"log10_prefactor_per_second_at_400_C": 17.2, "log10_rate_constant_per_second": {"r²SCAN+rVV10": [9.5, 11.2, 12.3], "rev-vdW-DF2": [9.9, 11.6, 12.6], "optB88-vdW": [7.5, 9.7, 11.1], "HSE06-D3(BJ)": [8.6, 10.6, 11.8], "ωB97M-V": [9.5, 11.3, 12.3], "spread": [2.4, 1.9, 1.5]}}}, "fastest_reaction_by_r²SCAN+rVV10_at_400_C": {"equation": "OH* + BuSH → SBu* + H₂O", "sort": "condensation of its S–H with the face's O–H group", "lengths_at_its_top_Å": {"S–H, parting": 1.68, "Si–O, parting": 1.74, "H–O, forming": 1.16, "Si–S, forming": 2.47}, "desorption_barrier_of_the_by_product_eV": {"r²SCAN+rVV10": 0.2, "rev-vdW-DF2": 0.06, "optB88-vdW": 0.13, "HSE06-D3(BJ)": 0.06, "ωB97M-V": 0.17, "spread": "0.14 eV (70%)"}, "vibrations": "calculated", "log10_prefactor_per_second_at_400_C": 11.9}, "other_reactions": [{"equation": "BuSH → SBu* + H*, by S–H scission, opening one of the face's Si–O bonds", "notes_on_the_results": {"doubts": ["At 400 °C its product mostly falls back.", "A path with a saddle 0.12 eV lower was passed over, for its poorer product or its other stages."]}}]}}, "inhibitor_layers": {"O-covered Ru": {"form": "a layer of C₄H₉S from BuSH, held by S–Ru bonds (BuSH → C₄H₉S* + ½ H₂)", "molecules_in_the_cell": 10, "molecules_per_nm2": 5.7, "height_Å": 6.7, "bonds_to_the_face": {"S–Ru": {"for_each_molecule": 2.7, "mean_Å": 2.44}}, "share_of_the_face_hidden_from_above": 0.98, "widest_opening_from_above_Å": 0.7, "widest_opening_with_one_missing_Å": 1.4, "energy_of_adding_the_first_eV": {"r²SCAN+rVV10": -2.21, "rev-vdW-DF2": -1.95, "optB88-vdW": -1.94, "spread": "0.27 eV (12%)"}, "loss_by_heat": {"equation": "C₄H₉S* → C₄H₉* + S*", "doubts": ["Its top is the highest structure on the lowest way through all that DFT's search calculated, and may be no true saddle.", "Some of these results are doubtful; see the notes after them."], "vibrations": "calculated and estimated", "log10_rate_of_crossing_its_top_per_molecule_per_second": {"r²SCAN+rVV10": [7.0, 8.5, 9.5], "rev-vdW-DF2": [6.9, 8.5, 9.4], "optB88-vdW": [7.3, 8.8, 9.7], "spread": [0.4, 0.3, 0.3]}, "notes_on_the_results": {"doubts": ["An approximate top stands in for its transition state, so its rate is rough. By r²SCAN+rVV10 at 400 °C its product mostly falls back, so its rate of crossing is an upper limit on its decomposing by this path.", "In C₄H₉S* → C₄H₉* + S* nothing was followed to the gas. Its products were reached by no joined path, and may still lie far above their lowest places. So the molecule may decompose nearly as fast as it crosses that top.", "The layer is crowded, in that its weakest molecule gains 0.9 eV less than a lone one in r²SCAN+rVV10. Any one molecule's loss can relieve that, so a fast loss may only thin the layer.", "Some states of C₄H₉S* → C₄H₉* + S* were found at another of the layer's molecules than its first path, so the atoms that are listed for those may be a bystander's."]}}}, "SiO₂": {"form": "a layer of C₄H₉S from BuSH, held by S–Si bonds, in place of some of the face's OH (BuSH + OH* → C₄H₉S* + H₂O)", "molecules_in_the_cell": 5, "molecules_per_nm2": 3.4, "height_Å": 3.5, "bonds_to_the_face": {"S–Si": {"for_each_molecule": 1.0, "mean_Å": 2.11}}, "share_of_the_face_hidden_from_above": 0.94, "widest_opening_from_above_Å": 1.6, "widest_opening_with_one_missing_Å": 2.4, "face's_protons_left_in_the_cell": {"O–H": 1}, "energy_of_adding_the_first_eV": {"r²SCAN+rVV10": 0.24, "rev-vdW-DF2": 0.19, "optB88-vdW": 0.06, "HSE06-D3(BJ)": 0.06, "ωB97M-V": 0.2, "spread": "0.18 eV (75%)"}, "notes_on_the_results": {"doubts": ["By r²SCAN+rVV10 this form wouldn't be taken up in 100 s at 100 Pa and then stay for a second, between 100 and 300 °C, so the layer may not form.", "At 200 °C, with the inhibitor at 100 Pa and what it gives off at 0.1 Pa, this layer's free energy is about 1.7 eV a cell above that of the clean face, by r²SCAN+rVV10 and a lone molecule's thermal terms. So it would fill only with more of the inhibitor, or less of that gas."]}}}, "precursor_on_a_full_layer": {"O-covered Ru": {"note": "These take the layer as given, though r²SCAN+rVV10 doesn't show it to stay at 250 or 400 or 550 °C.", "doubts": ["Some of these results are doubtful; see the notes after them."], "whole_molecule": {"held_by": "the charge that it has traded with the surface, with no bond or hydrogen bond, going by distances", "shortest_distances_Å": {"its Cl to an inhibitor's H": 2.72}, "height_of_its_Mo_above_the_undisturbed_layer's_highest_heavy_atom_Å": 2.3, "bader_charge_of_the_bound_molecule_e": -0.66, "binding_energy_eV": {"r²SCAN+rVV10": -1.41, "rev-vdW-DF2": -1.04, "optB88-vdW": -1.27, "spread": "0.37 eV (26%)"}, "vibrations": "estimated", "desorption": {"log10_prefactor_per_second_at_400_C": 16.8, "log10_rate_constant_per_second": {"r²SCAN+rVV10": [4.6, 7.3, 9.1], "rev-vdW-DF2": [8.2, 10.1, 11.3], "optB88-vdW": [6.0, 8.5, 10.0], "spread": [3.6, 2.8, 2.2]}}}, "notes_on_the_results": {"doubts": ["The bound precursor is partly or wholly an ion, with no bond to the face or the layer. Such ions repel, so this binding holds only for about one to a cell, and doesn't show that they would fill the sites. No hybrid checked that transfer of charge, which semilocal functionals tend to overstate."]}}, "SiO₂": "It wasn't calculated, since this layer isn't shown to stay at any of these temperatures, by any of the methods."}, "precursor_on_a_layer_with_one_molecule_missing": {"O-covered Ru": {"note": "These take the layer as given, though r²SCAN+rVV10 doesn't show it to stay at 250 or 400 or 550 °C.", "doubts": ["Some of these results are doubtful; see the notes after them."], "whole_molecule": {"held_by": "the charge that it has traded with the surface, with no bond or hydrogen bond, going by distances", "shortest_distances_Å": {"its Cl to an inhibitor's H": 2.61}, "height_of_its_Mo_above_the_undisturbed_layer's_highest_heavy_atom_Å": 0.5, "bader_charge_of_the_bound_molecule_e": -0.78, "binding_energy_eV": {"r²SCAN+rVV10": -1.66, "rev-vdW-DF2": -1.22, "optB88-vdW": -1.47, "spread": "0.44 eV (27%)"}, "vibrations": "estimated", "desorption": {"log10_prefactor_per_second_at_400_C": 16.8, "log10_rate_constant_per_second": {"r²SCAN+rVV10": [2.2, 5.5, 7.5], "rev-vdW-DF2": [6.4, 8.8, 10.2], "optB88-vdW": [4.0, 6.9, 8.7], "spread": [4.2, 3.3, 2.7]}}}, "notes_on_the_results": {"doubts": ["The bound precursor is partly or wholly an ion, with no bond to the face or the layer. Such ions repel, so this binding holds only for about one to a cell, and doesn't show that they would fill the sites. No hybrid checked that transfer of charge, which semilocal functionals tend to overstate.", "The search met a form of the layer that lies 0.23 eV below the one that it was given, and its energies count from that."]}}, "SiO₂": "It wasn't calculated, since this layer isn't shown to stay at any of these temperatures, by any of the methods."}, "comparison": {"about": "These are calculated steps on ideal slabs, and no forecast of whether or where a film grows, even where the methods agree. A rule that we built on such steps called 22 of 50 published cases of selective deposition rightly (44%), where always saying “no selectivity” gets 25. What follows comes from the same states as the rates above. The precursor's uptake is how often an empty site gains it for at least a second. Where the bound molecule stays that long, every collision is assumed to count, less any that a calculated saddle before that state turns back. Otherwise it's the collisions times the chance of its likeliest reaction that leaves its central atom there. It has a range where a product can fall back or carry that atom off, or where the whole molecule, if it ignored its neighbours, would fill most sites but leaves within a second, as the further step that uses that state up takes a second or no time. Where r²SCAN+rVV10 has a by-product leave within that second, its calculated exit is the further step, and gives no range. By our own criterion the inhibitor stays where a lone molecule takes the layer's form within 100 s at 100 Pa, and then can't return to the gas within a second. A form that loses an H to a metal, or an acidic one to a bare metallic nitride's N or a metal's adsorbed O (whose hop to the metal is assumed), stays instead unless it's over 0.2 eV uphill in free energy, with that H adsorbed or gone as H₂ at 0.1 Pa, and always where we lack the H's energy. The layer is then taken to be complete, unless heat removes one of its molecules, or takes one over the top of a scission on a metal (other than a β hydrogen's), within a second, which may only thin it, and the precursor then has no rate. Nor has it where a form that wouldn't last crosses such a top, or loses one of two fragments other than H, sooner than it returns to the gas. Otherwise, where no form stays the surface is taken to be clean, though a few molecules may still break there, and where only another form does, whose layer wasn't calculated, the precursor has no rate. A layer is full by our own cut-off on what a further molecule gains, and a missing molecule's site is as it was before the inhibitor came. Further bonds, cross-links and reactions of a molecule's leftover ligands are left out, and only a few sorts of loss were searched. A form that has given off a by-product is assumed not to return, though on a hydroxylated oxide it might, by taking a neighbouring OH's proton.", "the_inhibitor's_fate": {"O-covered Ru": {"r²SCAN+rVV10": ["thins or decomposes", "thins or decomposes", "thins or decomposes"], "rev-vdW-DF2": ["thins or decomposes", "thins or decomposes", "thins or decomposes"], "optB88-vdW": ["thins or decomposes", "thins or decomposes", "thins or decomposes"]}, "SiO₂": {"r²SCAN+rVV10": ["reacts too slowly to stay", "reacts too slowly to stay", "reacts too slowly to stay"], "rev-vdW-DF2": ["reacts too slowly to stay", "reacts too slowly to stay", "reacts too slowly to stay"], "optB88-vdW": ["reacts too slowly to stay", "reacts too slowly to stay", "reacts too slowly to stay"], "HSE06-D3(BJ)": ["reacts too slowly to stay", "reacts too slowly to stay", "reacts too slowly to stay"], "ωB97M-V": ["reacts too slowly to stay", "reacts too slowly to stay", "reacts too slowly to stay"]}}, "log10_of_the_precursor's_uptake_on_O-covered Ru_over_that_on_SiO₂": {"without the inhibitor": {"r²SCAN+rVV10": [1.0, 1.8, 2.2], "rev-vdW-DF2": [2.0, 2.5, 2.8], "optB88-vdW": [0.0, 0.4, 1.0], "spread": [2.0, 2.1, 1.8]}}, "at_400_C": {"without the inhibitor": "By r²SCAN+rVV10, on O-covered Ru the precursor binds by 4.3 eV and stays, and is assumed to be taken up at every collision, which is an upper limit, as any barrier on its way in is left out. On SiO₂ the precursor is taken up by reacting (O–H* + MoCl₅ → O–MoCl₄* + HCl), at about 10^2 s⁻¹. On SiO₂ that reaction may have an easier way than the one that is given, so the rate may be too low. Its calculated uptake is at least tenfold faster on O-covered Ru by r²SCAN+rVV10 and rev-vdW-DF2, but within tenfold on the two by optB88-vdW. It's over 1 s⁻¹ on both by all 3 methods."}}, "run_times": {"about": "Measured hours of all the calculations that this pair draws on, most of which other records share. A card is a GPU.", "programs": ["dft", "dft", "PET-MAD-S 1.6.0", "dft-python", "simple-dftd3 1.7"], "r²SCAN+rVV10": {"core_hours": 3825.0}, "rev-vdW-DF2": {"core_hours": 326.57}, "optB88-vdW": {"core_hours": 406.25}, "HSE06-D3(BJ)": {"core_hours": 1.54, "card_hours": 0.15}, "ωB97M-V": {"core_hours": 0.53, "card_hours": 0.15}, "searches, and other runs": {"core_hours": 892.28, "card_hours": 0.26}}}